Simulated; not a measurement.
{"formula": "Rh", "space_group": "Fm-3m", "property": "dilute substitutional solute", "of": {"solute": "Pt"}, "method": {"name": "r²SCAN supercell, relaxed in a fixed cell and corrected for its strain", "program": "dft", "known_error": "In pure non-magnetic metals, plain r²SCAN missed 22 measured heats of solution by 0.13 eV on average and up to 0.5, 32 changes of volume by 0.6 Å³ and up to 3.8, with transition metals' the worst, and 18 bindings with a vacancy by 0.07 eV and up to 0.2, and all three heats at saturation were 0.3 to 0.7 eV too high."}, "notes": ["One atom of Pt took the place of one of Rh in a supercell of 48 atoms that repeats every 9.3 Å, and the atoms were relaxed in the fixed cell.", "No site between the atoms was calculated. Each relaxation kept its starting symmetry, so a lower form with less would have been missed. Zero-point motion and the entropy of vibrations are left out."], "values": {"replaces": "Rh", "heat_of_solution_from_its_element_eV": -0.1, "heat_of_solution_at_saturation_eV": 0.01, "change_of_volume_Å3_per_solute_atom": 1.6, "strongest_binding_with_a_neighbouring_vacancy_eV": 0.1}, "structure": {"cell": {"a": 3.8}, "sites": [["Rh", "4a", 0, 0, 0]], "relaxed_in": "r²SCAN", "starting_structure": "a measured one from the Crystallography Open Database"}, "ground_state": {"method": "r²SCAN", "program": "dft", "energy_above_hull_meV_per_atom": 0, "magnetic_order": "none"}, "notes_on_the_results": {"notes": ["Its heat of solution is −0.10 eV, counted from fcc Pt (space group Fm-3m), so dissolving it gives off heat. At saturation the heat is 0.01 eV, with a chemical potential, counted from the element at 0 K, of −0.11 eV for Pt, in equilibrium with solid Rh₈Pt from Alexandria. That heat depends on how stable solid Rh₈Pt really is, for which only a predicted structure was used. With little or no cost even then, it may dissolve far beyond the dilute limit, or form a compound that isn't listed.", "Relaxing moves the nearest atoms: 12 Rh by 0.02 Å outwards on average. By the cell's stress and the host's bulk modulus, each atom of Pt would swell the crystal by 1.6 Å³, or 11% of a mean atom's volume. The Pt has next to no moment.", "Its binding energy with a vacancy of Rh at 2.69 Å is 0.10 eV, so they attract. There the Pt moves 0.05 Å towards the empty site. That is counted from the solute and the vacancy in cells of their own, with every cell corrected for its strain."]}, "run_times": {"this_property": ["Choice of a supercell: 4 s on 16 vCPUs (AMD EPYC).", "r²SCAN single point, 3 runs (1 atom, 12,096 k-points): 37 to 44 s each on 4 vCPUs (AMD EPYC), summing to 2.0 min.", "r²SCAN single point, 7 runs: from 57 s (47 atoms, 3×3×3 k-mesh, spin-polarised) to 6.4 min (47 atoms, 252 k-points) on 16 vCPUs (AMD EPYC), summing to 19 min.", "r²SCAN relaxation in a fixed cell, 6 runs (3×3×3 k-mesh): from 27 s (48 atoms, 4 steps) to 74 s (47 atoms, 5 steps) on 16 vCPUs (AMD EPYC), summing to 4.3 min.", "Together these used 6.3 vCPU-hours.", "Its runs, timed or not, include those on the perfect crystal, but not any shared ones behind its elements' energies and its competing phases."]}}